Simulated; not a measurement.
{"formula": "Na2In2B2P4O16(OH)2", "space_group": "P2_1/c", "property": "orbital make-up of the electronic states", "method": {"name": "r²SCAN, with Löwdin's projections of the states", "program": "our DFT code", "known_error": "In our tests on 61 crystals, our DFT code and VASP agreed within 0.05 eV on a centre and 1 point on a share nine times in ten, but another choice of orbitals often changes a share by 10 to 60% of itself, and typically moves a centre by 0.1 eV, or by 0.3 for an early metal's d and 0.7 for a metal's p."}, "notes": ["Our DFT code projects the states on free atoms' orbitals, made orthogonal by Löwdin's method, and our own script averages over energy, so counts and shares are approximate.", "A shell's centre is the mean energy of the middle 80% of its filled states, over all its element's atoms, and its marks are the means around their 10% and 90% points. Its count includes its share of the bonds, so a formally empty shell has one too.", "What a shell has below the lowest energy that is counted, as in the 2s bands of N, O and F, is left out, so its count can be short.", "Energies are from the valence-band top, and states are counted down to −12 eV, or −17 for In 5s. A shell may have gaps between its marks, so its centre is a mean and needn't be a level. Weight in a distant band can pull a mark far out, and the centre too.", "The shares of the highest filled and the lowest empty state are means over any states that are degenerate with them. Those within 0.3 eV can differ, since a flatter band nearby can outweigh that state.", "These states are calculated without spin–orbit coupling, which would split In 5p.", "The remaining notes are on the crystal's structure and ground state.", "The gap in r²SCAN is typically 20 to 30% too narrow, by our tests."], "caution": "Some of these results are doubtful; see the notes after them.", "structure": {"cell": {"a": 5.184, "b": 16.822, "c": 8.98, "beta": 121.25}, "sites": [["Na", "4e", 0.0221, 0.1618, 0.1641], ["In", "4e", 0.4771, 0.6598, 0.7992], ["H", "4e", 0.2708, 0.0289, 0.5205], ["B", "4e", 0.3516, 0.5242, 0.2432], ["P", "4e", 0.2328, 0.6689, 0.078], ["P", "4e", 0.2609, 0.0873, 0.9326], ["O", "4e", 0.0164, 0.6357, 0.6197], ["O", "4e", 0.0588, 0.1993, 0.5795], ["O", "4e", 0.1485, 0.5861, 0.1248], ["O", "4e", 0.1777, 0.0132, 0.8116], ["O", "4e", 0.3432, 0.7199, 0.2405], ["O", "4e", 0.3621, 0.0572, 0.1199], ["O", "4e", 0.4229, 0.0318, 0.6431], ["O", "4e", 0.4852, 0.6329, 0.5665], ["O", "4e", 0.4869, 0.6587, 0.0397]], "relaxed_in": "r²SCAN", "starting_structure": "a calculated one from the Materials Project"}, "values": {"filled_shells": {"In 5s": {"electrons_per_atom": 0.5, "centre_eV": -5.96, "lower_mark_eV": -7.9, "upper_mark_eV": -2.5}, "In 5p": {"electrons_per_atom": 0.7, "centre_eV": -4.31, "lower_mark_eV": -6.6, "upper_mark_eV": -1.8}, "H 1s": {"electrons_per_atom": 0.3, "centre_eV": -6.23, "lower_mark_eV": -8.2, "upper_mark_eV": -3.7}, "B 2p": {"electrons_per_atom": 1.1, "centre_eV": -6.29, "lower_mark_eV": -8.7, "upper_mark_eV": -3.2}, "P 3p": {"electrons_per_atom": 1.1, "centre_eV": -4.96, "lower_mark_eV": -7.7, "upper_mark_eV": -2.3}, "O 2p": {"electrons_per_atom": 5.0, "centre_eV": -2.71, "lower_mark_eV": -6.9, "upper_mark_eV": -0.4}}, "shares_within_0.3_eV_of_the_valence_band_top_percent": {"O 2p": 98, "the rest": 2}, "shares_within_0.3_eV_of_the_conduction_band_bottom_percent": {"In 5s": 37, "O 2p": 10, "H 1s": 3, "In 5p": 1, "P 3p": 1, "B 2p": 1, "the rest": 48}, "shares_of_the_highest_filled_state_percent": {"O 2p": 98, "the rest": 2}, "shares_of_the_lowest_empty_state_percent": {"In 5s": 35, "O 2p": 8, "H 1s": 3, "P 3p": 1, "In 5p": 1, "the rest": 53}}, "ground_state": {"method": "r²SCAN", "program": "our DFT code", "energy_above_hull_meV_per_atom": 0, "magnetic_order": "none"}, "notes_on_the_results": {"notes": ["The rest of the states lies in shells that aren't named, such as most elements' outer s, or in no orbital, as between the atoms. At the conduction-band bottom it is so large that the named shells are a poor description. Most metals' empty p shells aren't projected on, so their neighbours' counts and shares take in part of that weight.", "The remaining notes are on the crystal's structure and ground state.", "Learned potentials relaxed some other structures of this formula and put them higher, and DFT didn't calculate them, so one may still be lower."]}, "run_times": {"this_property": ["Our DFT code, r²SCAN single point with density of states (60 atoms, 60 k-points, 352-point k-mesh for the density of states): 3.7 min on 16 vCPUs (AMD EPYC)."]}}